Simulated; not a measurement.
{"formula": "La2Au4Ga3Bi", "space_group": "P-4m2", "property": "electric field gradients and quadrupole couplings", "method": {"name": "r²SCAN", "program": "dft", "known_error": "These runs use's own PAW data, which differ from the ground state's."}, "notes": ["Spin–orbit coupling is left out, which can move the gradients at and beside Au and Bi. In our tests it moved some heavy elements' by next to nothing, and Bi's in Bi₂Se₃ by over half."], "values": {"sites": {"La": {"Vzz_1e21_V_per_m2": 5.49, "asymmetry": 0.72, "isotope": "139La", "quadrupole_coupling_size_MHz": 27.3, "highest_NQR_line_MHz": 5.54}, "Au1": {"Vzz_1e21_V_per_m2": -9.36, "asymmetry": 0.0, "isotope": "197Au", "quadrupole_coupling_size_MHz": 124, "highest_NQR_line_MHz": 61.9}, "Au2": {"Vzz_1e21_V_per_m2": -8.98, "asymmetry": 0.0, "isotope": "197Au", "quadrupole_coupling_size_MHz": 119, "highest_NQR_line_MHz": 59.4}, "Au3": {"Vzz_1e21_V_per_m2": -9.14, "asymmetry": 0.72, "isotope": "197Au", "quadrupole_coupling_size_MHz": 121, "highest_NQR_line_MHz": 65.5}, "Ga1": {"Vzz_1e21_V_per_m2": -5.55, "asymmetry": 0.0, "isotope": "69Ga", "quadrupole_coupling_size_MHz": 22.9, "highest_NQR_line_MHz": 11.5}, "Ga2": {"Vzz_1e21_V_per_m2": 0.66, "asymmetry": 0.77, "isotope": "69Ga", "quadrupole_coupling_size_MHz": 2.75, "highest_NQR_line_MHz": 1.5}, "Bi": {"Vzz_1e21_V_per_m2": -23.5, "asymmetry": 0.0, "Vzz_axis": "along c", "isotope": "209Bi", "quadrupole_coupling_size_MHz": 240, "highest_NQR_line_MHz": 39.9}}}, "structure": {"cell": {"a": 4.475, "c": 11.209}, "sites": [["La", "2g", 0, 0.5, 0.2312], ["Au", "1a", 0, 0, 0], ["Au", "1b", 0.5, 0.5, 0], ["Au", "2g", 0, 0.5, 0.659], ["Ga", "1c", 0.5, 0.5, 0.5], ["Ga", "2g", 0, 0.5, 0.8809], ["Bi", "1d", 0, 0, 0.5]], "relaxed_in": "r²SCAN", "starting_structure": "a calculated one from the Alexandria database"}, "ground_state": {"method": "r²SCAN", "program": "dft", "energy_above_hull_meV_per_atom": 67, "magnetic_order": "none"}, "notes_on_the_results": {"notes": ["The gradients are for atoms at rest. Vzz is the tensor's principal value of largest size. A coupling is the size of eQVzz/h, for the isotope's tabulated quadrupole moment Q (Stone, IAEA, INDC(NDS)-0833, 2021, and for Bi arXiv:2503.19488). A site's number counts its element's sites in the structure's order.", "By Löwdin's projections in the DFT code, Bi's p orbital along the axis of Vzz holds 1.24 electrons, and the two across it 1.06 each on average. These counts move charge from anions to cations, so they compare only between sites with like neighbours, and to about 0.03 electron. In our tests an imbalance of under 0.2 electron followed the gradient poorly.", "The gradient at Au1, Au2 and Au3 is less sure than the known error says. Those of linear gold(I) were 11 to 38% too small, and those of square-planar gold(III) up to 1.9 mm/s off, most of all where the measured one is near zero.", "At La, Au1, Au2, Au3, Ga1 and Ga2, a coarser mesh of k-points may change the gradient by up to a quarter, or by 0.04 × 10²¹ V/m² where it is small."]}, "run_times": {"this_property": ["r²SCAN single point with electric field gradients (10 atoms, 1,690 k-points): 5.1 min on 4 vCPUs (Intel Xeon).", "r²SCAN single point with electric field gradients on a coarser k-mesh as a check (10 atoms, 784 k-points): 44 s on 4 vCPUs (Intel Xeon).", "r²SCAN single point (10 atoms, 384 k-points): 43 s on 4 vCPUs (AMD EPYC).", "Together these used 26 vCPU-minutes."]}}